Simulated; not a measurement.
{"step": "Cu(hfac)(cod)* → Cu(cyclo[CH2CH2CHCHCH2CHCHCH])(hfac)* + H*", "covered_by": "Al*, 29 in the cell, or 15.9 a nm²", "abbreviations": {"cod": "1,5-cyclooctadiene, C8H12", "hfac": "hexafluoroacetylacetonate, C5HO2F6"}, "face": "θ-CuAl₂(001)", "about": "Part of a network of reactions for the thermal atomic layer deposition of CuAl2 on itself. The slab was cut from the crystal at rev-vdW-DF2's lattice (a = 6.044, c = 4.870 Å), and is 7.1 Å thick, with its lowest 55% of atoms held and Al outermost. In rev-vdW-DF2 it had the lowest surface energy of 29 endings of 9 low-index faces that aren't polar, each in its smallest cell, at chemical potentials midway between those of the film's equilibria with its two neighbouring solids. In rev-vdW-DF2's tests of this slab with Cl, CO and an adatom, a finer k-mesh than the energies' moved an energy of adsorption by up to 0.07 eV (5.8%), a wider cell (where the site was the same) by 0.02 eV (1.8%), and more held layers by 0.10 eV (8.0%), where the percentages are of those energies' mean size. The film is taken to be this form of the crystal, though it may grow in another, or be amorphous.", "method": "Plane-wave PAW DFT in our DFT code. rev-vdW-DF2 made the structures and vibrations, from starts that learned potentials proposed, and r²SCAN+rVV10, optB88-vdW and RPBE are single points on those structures. optB88-vdW is close kin to rev-vdW-DF2, so their agreement shows little. RPBE has no dispersion, so it binds large fragments too weakly, to the slab and to each other. A star marks what is adsorbed. Energies are electronic, with no zero-point energy unless they say so. PET-MAD ran with D3 dispersion. The slab is Al80Cu30, with its lowest 60 atoms held, in a cell of 1.83 nm² by 30 Å, with a dipole correction. Its k-mesh is 2×2 shifted for structures and 3×3 for energies, which are extrapolated from a Gaussian smearing of 0.2 eV. Each energy had a search for lower electronic states. rev-vdW-DF2's also tested for a magnet, and the other methods have spin only where it found one. In a bond or a structure the slab's atoms are marked (s) and the layer's (l), and z is from the slab's highest atom under the layer alone. Atoms count as bonded within 1.22 times the sum of their covalent radii plus 0.1 Å, and hollows of different stacking aren't told apart. Wavenumbers are with the slab held still, so by the reduced mass the stretch of a bond to one of its atoms is too low, by up to about half where that atom is much the lighter. The layer is held still too, so the stretch of a heavy atom's bond to one of its light atoms can be several times too low. The layer serves as the surface. Its atoms stay near their places in the lowest arrangement found in which all touch the slab, and none of the slab's moves by over about 1.8 Å. Each energy is taken against that layer alone. Whatever the equation names is added to the whole layer. Whether such a layer would form, or last at a process's temperature, isn't tested here. Each reactant and product is at its lowest found, in a cell of its own with the whole layer. But Cu(hfac)(cod)* was sought by landing the free molecule, so a lower form may lie behind a barrier. A path may pass through such a form, and the values still count from the given one.", "the_layer_alone_in_rev-vdW-DF2": {"copies_by_their_bonds": {"Al to 4 Al and 1 Cu": 9, "Al to 2 Al": 7, "Al to 1 Al": 7, "no bond to the slab": 3, "Al to 3 Al": 2, "Al to 3 Al and 1 Cu": 1}, "contacts_of_bonding_length_between_copies": {"Al–Al": 73}}, "search": "The learned potential PET-MAD began 18 scans and 40 guesses with the bonds half made, and refined the lowest. DFT tried 1 of its lowest paths, and a lower one may exist. Moves between sites are taken to be faster than the step.", "known_errors": ["Against 15 barriers of small molecules on Ru, Rh, Ir and NiAl, derived from measurements (three are those of functionals that match molecular beams, one of them RPBE), the mean absolute error was 0.41 eV (46% of the mean size) in rev-vdW-DF2, 0.50 (55%) in r²SCAN+rVV10, 0.35 (39%) in optB88-vdW and 0.16 (18%) in RPBE. On average rev-vdW-DF2 put the 7 from the gas 0.56 eV (77%) too low, the 5 splittings on the surface 0.29 eV (31%) too low and the 3 recombinations 0.28 eV (22%) too high. In rev-vdW-DF2, 29 differences between them of over 0.2 eV (0.87 on average) were 58% off, and 86% had the right sign. So rev-vdW-DF2 missed our pass mark (0.2 eV and 25%, with differences under 50% off and 85% right in sign). RPBE met it. Trends between faces are barely tested. No measured case had a halogen, a precursor or a large ligand, or was on Mo or a silicide.", "In all 26 whole reactions that were checked against tabulated enthalpies (of metal halides, carbonyls and RuO₄), all four methods put the way from the gaseous precursor to the film too far uphill, by a mean 1.6 to 1.9 eV a molecule (47% to 57% of the mean size). Their spread doesn't show this error, and how it's shared among the steps is unknown.", "That check is of clean faces. Among spectators only two values were checked, water's binding among O on Ru and CO's barrier to burning among O on Rh (with 0.44 of a layer, against the measured 0.5), and the mean absolute error was 0.18 eV (20% of the mean size) in rev-vdW-DF2, 0.33 (37%) in r²SCAN+rVV10, 0.18 (21%) in optB88-vdW and 0.27 (30%) in RPBE. These are too few for a pass.", "A lower arrangement may exist. A fragment that is no step's reactant has seldom had such a start.", "Of 161 random states and tops on covered faces, a search twice as long from another seed found one lower by over 0.1 eV for 29 (18%), by 1.12 eV at most, and only a higher one for 25. It found one for 1 of the 2 that had none.", "In 14 random cases with no spin in the narrower cells, VASP's r²SCAN+rVV10 gave the saddles' heights over their two ends within 0.008 eV of this program's on average (1.0% of their mean size), and 0.04 eV at worst."], "outcome": "The top is a saddle that was converged on DFT's forces, with a negative curvature along its mode. DFT relaxations from its two sides gave the structures before and after it. Those could stop at 0.05 eV/Å, so either may be a shelf and no true minimum.", "top_above_the_reactants_eV": {"covered": {"rev-vdW-DF2": 1.59, "r²SCAN+rVV10": 1.65, "optB88-vdW": 1.56, "RPBE": 1.82, "range": "0.26 eV, 16% of their mean size (0.09 eV without RPBE)"}}, "top_above_the_free_molecule_eV": {"covered": {"rev-vdW-DF2": -1.33, "r²SCAN+rVV10": -1.43, "optB88-vdW": -1.7, "RPBE": 0.96, "range": "2.66 eV, 196% of their mean size (0.37 eV without RPBE)", "signs": "differ, but only by RPBE's"}, "clean": {"r²SCAN+rVV10": -1.77, "optB88-vdW": -2.22, "RPBE": 0.27}}, "rise_of_the_top_from_the_clean_face_eV": {"r²SCAN+rVV10": 0.34, "optB88-vdW": 0.52, "RPBE": 0.68, "signs": "agree"}, "rates": {"about": "By transition-state theory, at kT/h over the highest in free energy of the top and the two sides, with no tunnelling, diffusion or count of equivalent paths. Where two fragments meet, a constant is per site, and is to be multiplied by both coverages. The adsorbate's atoms vibrate harmonically on a rigid slab, with imaginary modes and those under 50 cm⁻¹ raised to that, which understates the entropy of what is loosely bound. They leave out the layer's own vibrations and the entropy of its arrangements. The products apart have no energy here, so no rise to them is counted.", "°C": [200, 300, 400], "forward": {"rev-vdW-DF2_zero_point_change_to_the_top_eV": -0.22, "rev-vdW-DF2_prefactor_over_the_top_at_300_°C_per_s": "6.9e+12", "log10_rate_constant_per_s": {"rev-vdW-DF2": [-1.9, 0.8, 2.7], "r²SCAN+rVV10": [-2.6, 0.2, 2.2], "optB88-vdW": [-1.6, 1.0, 2.8], "RPBE": [-4.3, -1.3, 0.9], "range": [2.7, 2.3, 1.9], "range_without_RPBE": [1.0, 0.8, 0.6]}}, "from_the_gas": {"about": "Of an ideal gas that is trapped at every collision, and then either leaves or takes this step, on 15 sites a nm².", "collisions_per_site_and_s_at_10_Pa": [4100.0, 3800.0, 3500.0], "log10_chance_per_collision": {"rev-vdW-DF2": [0.0, 0.0, 0.0], "r²SCAN+rVV10": [0.0, 0.0, 0.0], "optB88-vdW": [0.0, 0.0, 0.0], "RPBE": [-14.4, -12.8, -11.7], "range": [14.4, 12.8, 11.7], "range_without_RPBE": [0.0, 0.0, 0.0]}}}, "in_rev-vdW-DF2": {"apart": {"Cu(hfac)(cod)*": "Cu to 2 Al; O to 1 Al (×2); C to 1 Al"}, "along_the_path": {"before": {"eV_against_the_top_on_the_structures_mesh": -1.5, "parting_C19–H20_Å": 1.11, "bonded": "Cu to 2 Al; O to 1 Al (×2); C to 1 Al"}, "top": {"eV_against_the_top_on_the_structures_mesh": 0.0, "parting_C19–H20_Å": 1.87, "bonded": "Cu to 2 Al; H to 1 Al; O to 1 Al (×2); C to 1 Al"}, "after": {"eV_against_the_top_on_the_structures_mesh": -0.86, "parting_C19–H20_Å": 4.7, "bonded": "Cu to 2 Al; H to 1 Al; O to 1 Al (×2); C to 1 Al"}}, "at_the_top": {"bonds_to_the_slab_Å": {"Cu1–Al(l)": [2.43, 2.83], "H20–Al(l)": [1.7], "O22–Al(l)": [1.84], "C26–Al(l)": [2.12], "O27–Al(l)": [1.81]}, "own_bonds_Å": {"Cu1–C4": 2.1, "C2–C4": 1.42, "C4–C6": 1.52, "C6–C9": 1.53, "C9–C12": 1.5, "C12–C14": 1.34, "C14–C16": 1.51, "C2–C19": 1.39, "C16–C19": 1.51, "Cu1–O22": 2.15, "O22–C23": 1.36, "C23–C24": 1.35, "C24–C26": 1.48, "Cu1–O27": 2.23, "C26–O27": 1.43, "C26–C28": 1.52, "C28–F29": 1.36, "C28–F30": 1.36, "C28–F31": 1.36, "C23–C32": 1.52, "C32–F33": 1.35, "C32–F34": 1.38, "C32–F35": 1.35}, "bader_charge_e": "not given, as its basins were doubtful", "work_function_eV": {"the_layer_alone": 4.29, "with_it": 4.35}, "wavenumbers_cm-1": "624i 33 42 46 52 57 59 64 69 73 81 89 101 115 118 132 147 169 172 199 209 217 228 255 267 284 289 308 327 352 371 396 399 434 465 494 501 515 534 547 580 589 616 638 640 684 694 718 721 744 776 784 818 828 835 852 854 883 928 947 952 984 993 1008 1016 1031 1051 1057 1078 1100 1145 1148 1154 1173 1179 1200 1213 1235 1244 1274 1312 1315 1336 1346 1366 1391 1406 1415 1417 1443 1505 1616 1673 2901 2904 2922 2950 2951 2968 2981 2994 3042 3044 3065 3088"}}, "doubts": ["Some of these results are doubtful; see the notes after them."], "notes_on_the_results": {"doubts": ["Cu(hfac)(cod)* moves an atom of the slab or the layer by 1.56 Å, so it doesn't simply lie on the face as that was cut.", "In rev-vdW-DF2 4 of 5 starts of Cu(hfac)(cod)* on the clean face didn't stay as they were. The lowest of those became Cu(cod)* + hfac*, 0.62 eV below the given state, which may be short-lived.", "On PET-MAD 19 of 112 starts of Cu(hfac)(cod)* on the clean face broke up, so it may split as it lands. Its state is only the lowest that stayed whole."]}, "run_times": ["a search for a fragment's layers with the learned potential PET-MAD (140 atoms): 4,751 s on 16 vCPUs (AMD EPYC).", "anneals by molecular dynamics, and relaxations with a learned potential, and not DFT (139 atoms): 157 s on one shared H100.", "relaxations with a learned potential, and not DFT (139 atoms): 3 s on one shared H100.", "rev-vdW-DF2 relaxation of a slab in our DFT code, 5 runs (139 atoms): 76 to 296 s each on 16 vCPUs (AMD EPYC, Intel Xeon).", "rev-vdW-DF2 single point on a slab in our DFT code, with a search for lower electronic states, 2 runs (139 atoms): 48 to 547 s each on 16 vCPUs (AMD EPYC, Intel Xeon).", "a search for a fragment's poses with the learned potential PET-MAD (174 atoms): 3,572 s on 16 vCPUs (Intel Xeon).", "a search for a step's saddles with the learned potential PET-MAD (174 atoms): 3,278 s on 16 vCPUs (AMD EPYC).", "rev-vdW-DF2 search for a saddle and its ends in our DFT code, with the learned potential PET-MAD choosing the steps (174 atoms): 2,586 s on 16 vCPUs (Intel Xeon).", "a run of our DFT code that needed more memory, 2 runs (139 to 174 atoms): 315 to 433 s each on 16 vCPUs (AMD EPYC, Intel Xeon).", "rev-vdW-DF2 single point on a slab in our DFT code, with a search for lower electronic states, 2 runs (139 to 174 atoms): 211 to 290 s each on 32 vCPUs (AMD EPYC, Intel Xeon).", "r²SCAN+rVV10 single point on a slab in our DFT code, with a search for lower electronic states, 2 runs (139 to 174 atoms): 388 to 636 s each on 16 vCPUs (Intel Xeon).", "optB88-vdW single point on a slab in our DFT code, with a search for lower electronic states, 2 runs (139 to 174 atoms): 80 to 117 s each on 16 vCPUs (AMD EPYC).", "RPBE single point on a slab in our DFT code, with a search for lower electronic states, 2 runs (139 to 174 atoms): 149 to 186 s each on 16 vCPUs (Intel Xeon).", "rev-vdW-DF2 force constants of an adsorbate by finite differences in our DFT code, 6 runs (174 atoms): 1,062 to 1,903 s each on 16 vCPUs (AMD EPYC, Intel Xeon)."]}